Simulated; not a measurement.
{"formula": "CoCl2", "space_group": "R-3m", "property": "relaxed structure and ground state", "method": {"name": "r²SCAN+D4", "program": "dft", "in_general": "The crystal is relaxed with density functional theory in a plane-wave PAW code, using r²SCAN+D4, with spin. That is r²SCAN, a meta-GGA functional, with the D4 correction for dispersion forces. DFT starts from a learned potential's guess (PET-MAD or PET-OMat) where that lies near the starting structure, and from the starting structure too where the guess goes far. A few collinear magnetic orders are tried wherever a moment survives, and the relaxation keeps the starting symmetry unless such an order lowers it. All this is at 0 K, for perfectly ordered crystals, without zero-point energy, spin–orbit coupling or a Hubbard U. D4 adds an attraction between pairs of atoms, whose strength goes by their elements, their numbers of neighbours and their estimated charges, and a term for triples. For many elements the pairs' strength can change abruptly with the number of neighbours, which put steps of up to 40 meV per atom in the energies of their measured crystals as we scaled the cells. Such steps turned up with Be, Na, Mg, K, Ca, Cr, Mn, Fe, Co, Ni, Rb, Sr, Tc, Ru, Pd, In, Sn, Cs, Ba, Eu, Re, Os, Tl and Pb, though seldom with some of them. Smaller ones, of up to about 7 meV per atom, also turned up with some of the other elements, most often Mo and W."}, "notes": ["The dispersion term of r²SCAN+D4 can change abruptly with an atom's number of neighbours. As we scaled measured crystals' cells, this put steps of up to 9 meV per atom in the energies of some with Co. We didn't check this crystal or its elements' references for such a step. One could make its cell and energy wrong."], "values": {"volume_Å3_per_atom": 20.82, "density_g_per_cm3": 3.45, "formation_energy_eV_per_atom": -1.061, "band_gap_eV": 1.54, "least_direct_gap_eV": 1.62, "magnetic_order": "antiferromagnetic", "net_spin_moment_μB_per_formula_unit": 0.0, "largest_atomic_spin_moment_μB": 2.6}, "structure": {"cell": {"a": 3.534, "c": 17.321}, "sites": [["Co", "3a", 0, 0, 0], ["Cl", "6c", 0, 0, 0.257]], "relaxed_in": "r²SCAN+D4", "starting_structure": "a measured one from the Crystallography Open Database", "before_relaxation": {"space_group": "R-3m", "cell": {"a": 3.543, "c": 17.431}, "sites": [["Co", "3a", 0, 0, 0], ["Cl", "6c", 0, 0, 0.25]]}}, "measured": ["Measured at an unlisted temperature: a = 3.543 Å and c = 17.431 Å (Zeitschrift für Kristallographie 88, 136, 1934; COD 1011293). Cells that old were often given in kX units, and so may be 0.2% too short. The relaxed volume is 1.1% smaller. In the measured cell, the relaxed fractional coordinates put every atom within 0.13 Å of its measured place."], "notes_on_the_results": {"notes": ["Relaxed CoCl₂: space group R-3m, 3 atoms in the primitive cell, 20.82 Å³ per atom, 3.45 g/cm³", "Neighbours: Co has 6 Cl at 2.43 Å [CoCl₆ octahedron, angles 87 to 93°]. Cl has 3 Co at 2.43 Å. The shortest Co–Co distance is 3.53 Å.", "The strongest bonds, judged by their lengths, form layers, and the shortest contact between those is Cl–Cl at 3.74 Å.", "DFT ends in this structure both from the starting structure and from a learned potential's guess.", "Formation energy: −1.061 eV per atom, from ferromagnetic fcc Co (space group Fm-3m; r²SCAN+D4 puts this form 26 meV per atom lower than hcp Co) and Cl₂ molecules.", "Magnetism: antiferromagnetic, with no net moment. Spins are parallel out to 3.53 Å, and opposed in half of the Co–Co pairs at 6.12 Å and in half at 7.07 Å. The spins form alternating (001) layers, 5.8 Å apart. The moments within atomic spheres, whose radii are about 0.4 of each atom's shortest bond and so grow with it, are Co ±2.60, Cl ±0.14 μB.", "This is the lowest state found from eight collinear starts. On the structure relaxed from parallel spins, rougher runs with fewer k-points give the states these energies in meV per Co, by the share of Co–Co pairs that are opposed: this order (none at 3.53 Å and half at 6.13 Å), −1.5; parallel, 0; 1/3 at 3.53 Å and 5/12 at 6.13 Å, +2.9; 2/3 at 3.53 Å and 1/3 at 6.13 Å, +8.7. With each relaxed and with the full k-points, this state lies 1.5 meV per Co below parallel spins. The list leaves out further states, from +9.2 up.", "Band gap (r²SCAN+D4): 1.54 eV, indirect. The least direct gap is 1.62 eV. That is in the zone of the magnetic cell, which is twice as large as the crystal's primitive cell and folds its bands."]}, "run_times": {"this_calculation": ["r²SCAN+D4 single point, 12 runs: from 2 s (3 atoms, 108 k-points, light settings) to 18 s (12 atoms, 64 k-points, spin-polarised, light settings) on 4 vCPUs (Intel Xeon), summing to 78 s.", "r²SCAN+D4 relaxation, 4 runs (3 atoms, spin-polarised): from 12 s (196 k-points, 2 steps) to 46 s (196 k-points, 11 steps) on 4 vCPUs (Intel Xeon), summing to 92 s.", "r²SCAN+D4 relaxation (6 atoms, 392 k-points, spin-polarised, 7 steps): 28 s on 16 vCPUs (Intel Xeon).", "r²SCAN+D4 single point with band energies, 2 runs (6 atoms, 392 k-points, spin-polarised): 18 s (bands at 21 k-points) and 37 s (bands at 60 k-points) on 4 vCPUs (Intel Xeon).", "Together these used 22 vCPU-minutes."]}}